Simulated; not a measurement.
{"conductor": "Ru2Si (space group Pnma)", "space_group": "Pnma (62)", "shape": "a free-standing wire along [100]", "atoms_in_the_bare_cut's_repeat": "Ru16Si8", "nominal_diameter_nm_at_r²SCAN's_lattice": 0.87, "series": ["The wires of Ru2Si (space group Pnma) along [100]", "Conductors' bare wires of about 0.8 nm in diameter"], "about": "The ballistic conductance counts the channels that are open along the current, with the atoms at rest. It's the most that this perfect periodic structure could pass, with ideal contacts, and isn't a resistivity: a real line conducts far less once it's longer than a mean free path, and roughness can scatter its surface's states most.", "method": "Plane-wave PAW DFT in VASP, in r²SCAN, PBEsol, RPBE and PBEsol+SOC, at 450 eV, with the datasets Si and Ru_pv, about 11 Å of vacuum and no dipole correction. The structure is r²SCAN's, and in PBEsol and RPBE it's scaled evenly to that method's own bulk volume, without being relaxed again. PBEsol+SOC adds spin–orbit coupling to PBEsol's converged potential, without further self-consistency. The self-consistent run, which gives the work function, has a Gaussian smearing of 0.06 eV, and k-points that span 60 Å or more. In its fixed potential we took the bands and their slopes at 34 k-points in r²SCAN, on a mesh that is 3 times as fine near the Fermi level. Our own script then continued each level linearly across its cell of that mesh, found the chemical potential at 300 K, and averaged the number of open channels over the electrons' energies. The bulk's values are calculated likewise, along the same direction. The nominal diameter and cross-section are those of a cylinder that holds the conductor's atoms at the bulk's mean volume for an atom. The excess energy is at 0 K, over as much of the bulk crystal as its atoms make. 1 fΩ m² is 10⁻¹⁵ Ω m², and one quantum is 77.5 µS.", "structure_found_by": "Of the round cuts of about this diameter through the crystal, we took the one that breaks the fewest bonds for its girth and keeps near the formula, by a count of bonds and not by DFT. It keeps r²SCAN's bulk lattice along its axis, in the shortest repeat. PBEsol relaxed all its atoms, both as cut and from a shaken start with no symmetry. The shaken one ended no lower, to within 8 meV, so r²SCAN then relaxed the other. Longer repeats and other packings weren't searched, so it needn't be the lowest form, and a real wire might reconstruct or break up. r²SCAN's relaxation has 0.1 eV of smearing, and k-points that span 80 Å or more. With those it also tried a start with parallel moments and one with mixed signs. No moment of 0.1 μB stayed that lowers the cell by 3 meV, so the final runs start with no spin. r²SCAN was also searched again with its final run's settings, from parallel and mixed moments, and the lowest settled state is taken if it's over 3 meV lower, in that method alone and with no further relaxation.", "tests": "Our sums gave free electrons' exact conductance within 1% in one, two and three dimensions, but they can miscount at a node or a small gap, usually upwards, unless the mesh there is very fine. Several metals' bulk conductances are within about 1% of those that a second code, our DFT code, gave by another method, and CoSi's and CuAl2's within 3%. A finer mesh moved most tested bulks' by at most about 1%. In six wires, of Cu, Ru, Mo, NiAl, CoSi and NbAs, a cutoff of 600 eV, 5 Å more vacuum or denser k-points in the self-consistent run moved r²SCAN's conductance by at most 1.3%, its excess energy by 0.2% and its work function by 0.09 eV (2%). Two other settings matter more. ", "lab_check": "The conductance hasn't been checked against measurements. The work functions missed our check, on 24 clean faces of ten elements, in films of 1.5 nm or more, against Derry, Kern and Worth's recommended values (as arXiv:1902.07811 quotes them). On average r²SCAN's were 0.28 eV (5.9%) off, PBEsol's 0.20 eV (4.2%) and RPBE's 0.41 eV (8.7%), mostly too low, where our mark was 5%. Their changes between faces were 38 to 43% off, against a mark of 35%, though about 89% had the right sign.", "doubts": ["Some of these results are doubtful; see the notes after them."], "results": {"r²SCAN": {"ballistic_conductance_along": {"[100]": {"in_quanta_of_2e2_over_h": 2.32, "per_area_of_the_cross_section_per_fOhm_m2": 0.303, "the_bulk's_per_fOhm_m2": 0.501, "over_the_bulk's": 0.605, "quanta_with_the_chemical_potential_shifted_by_eV": {"-0.2": 3.75, "-0.1": 2.9, "+0.1": 3.17, "+0.2": 4.36}, "conductivity_over_the_bulk's_if_all_states_had_one_lifetime": 0.679}}, "density_of_states_at_the_chemical_potential_per_eV_and_atom_of_the_conductor": 0.472, "the_bulk's_density_of_states": 0.721, "work_function_eV": 4.59, "excess_energy_eV_per_atom": 0.978, "excess_energy_per_nominal_surface_J_m2": 2.61}, "PBEsol": {"lengths_scaled_by": 0.9958, "ballistic_conductance_along": {"[100]": {"in_quanta_of_2e2_over_h": 2.68, "per_area_of_the_cross_section_per_fOhm_m2": 0.353, "the_bulk's_per_fOhm_m2": 0.515, "over_the_bulk's": 0.685, "quanta_with_the_chemical_potential_shifted_by_eV": {"-0.2": 3.59, "-0.1": 3.03, "+0.1": 3.22, "+0.2": 4.19}, "conductivity_over_the_bulk's_if_all_states_had_one_lifetime": 0.652}}, "density_of_states_at_the_chemical_potential_per_eV_and_atom_of_the_conductor": 0.664, "the_bulk's_density_of_states": 0.737, "work_function_eV": 4.67, "excess_energy_eV_per_atom": 1.043, "excess_energy_per_nominal_surface_J_m2": 2.81}, "RPBE": {"lengths_scaled_by": 1.0103, "ballistic_conductance_along": {"[100]": {"in_quanta_of_2e2_over_h": 2.58, "per_area_of_the_cross_section_per_fOhm_m2": 0.331, "the_bulk's_per_fOhm_m2": 0.5, "over_the_bulk's": 0.661, "quanta_with_the_chemical_potential_shifted_by_eV": {"-0.2": 3.62, "-0.1": 3.0, "+0.1": 3.35, "+0.2": 4.13}, "conductivity_over_the_bulk's_if_all_states_had_one_lifetime": 0.668}}, "density_of_states_at_the_chemical_potential_per_eV_and_atom_of_the_conductor": 0.659, "the_bulk's_density_of_states": 0.802, "work_function_eV": 4.45, "excess_energy_eV_per_atom": 0.845, "excess_energy_per_nominal_surface_J_m2": 2.21}, "PBEsol+SOC": {"lengths_scaled_by": 0.9958, "ballistic_conductance_along": {"[100]": {"in_quanta_of_2e2_over_h": 2.22, "per_area_of_the_cross_section_per_fOhm_m2": 0.293, "the_bulk's_per_fOhm_m2": 0.491, "over_the_bulk's": 0.597, "quanta_with_the_chemical_potential_shifted_by_eV": {"-0.2": 3.04, "-0.1": 2.61, "+0.1": 3.17, "+0.2": 3.6}, "conductivity_over_the_bulk's_if_all_states_had_one_lifetime": 0.469}}, "density_of_states_at_the_chemical_potential_per_eV_and_atom_of_the_conductor": 0.639, "the_bulk's_density_of_states": 0.729}}, "agreement_on_the_conductance_per_area": {"[100]": {"range_across_methods_as_percent_of_their_mean": 19, "it_is": "below the bulk's in every method"}}, "inside_the_wire": {"about": "In r²SCAN. The shares of the conductance along [100] weigh each state by its projections on the atoms' spheres, which favour d orbitals.", "a_bond_joins_atoms_of_the_ideal_cut_within_A": 2.94, "percent_of_the_bulk's_bonds_lost": 28, "mean_change_in_a_bond's_length_percent": -1.0, "widest_distance_across_between_nuclei_A": 7.0, "percent_of_atoms_that_lost_a_bond": 75, "percent_of_the_conductance_on_those": 70}, "structure_in_r²SCAN": {"repeat_A": [[5.2693, 0.0, 0.0]], "currents'_directions": {"[100]": [1.0, 0.0, 0.0]}, "atoms_A": [["Ru", 2.562, 3.454, 8.048], ["Ru", -0.072, 3.455, 8.493], ["Si", 1.456, 5.363, 6.979], ["Si", 4.091, 5.364, 9.562], ["Ru", 4.207, 5.323, 7.039], ["Ru", 1.573, 5.323, 9.502], ["Ru", 0.704, 3.421, 5.897], ["Ru", 3.339, 3.421, 10.644], ["Si", 3.496, 3.229, 5.778], ["Si", 0.862, 3.229, 10.763], ["Ru", 2.882, 7.215, 8.249], ["Ru", 0.247, 7.215, 8.292], ["Si", 1.591, 1.501, 7.015], ["Si", 4.226, 1.501, 9.526], ["Ru", 4.215, 1.422, 7.165], ["Ru", 1.58, 1.422, 9.376], ["Ru", 2.672, 5.409, 4.953], ["Ru", 5.307, 5.409, 11.588], ["Ru", 1.36, 7.559, 6.044], ["Ru", 3.994, 7.559, 10.497], ["Si", 3.888, 7.573, 6.001], ["Si", 1.253, 7.573, 10.54], ["Ru", 5.216, 5.83, 4.883], ["Ru", 2.582, 5.83, 11.659]]}, "notes_on_the_results": {"doubts": ["An atom moved by 0.7 Å from the ideal cut, so this has partly rebuilt itself, and may no longer have the named faces or the crystal's packing."]}, "run_times": ["r²SCAN relaxation of a bulk crystal, in VASP, 2 runs (12 atoms): 245 to 677 s each on 16 vCPUs (AMD EPYC).", "r²SCAN bands of a bulk crystal, in VASP (12 atoms): 1,125 s on 32 vCPUs (AMD EPYC).", "PBEsol relaxation of a bulk crystal, in VASP, which ended unfinished (12 atoms): 530 s on 16 vCPUs (Intel Xeon).", "PBEsol relaxation of a bulk crystal, in VASP (12 atoms): 168 s on 16 vCPUs (AMD EPYC).", "PBEsol bands of a bulk crystal, in VASP (12 atoms): 835 s on 32 vCPUs (AMD EPYC).", "RPBE relaxation of a bulk crystal, in VASP, 2 runs (12 atoms): 125 to 547 s each on 16 vCPUs (AMD EPYC, Intel Xeon).", "RPBE bands of a bulk crystal, in VASP (12 atoms): 898 s on 32 vCPUs (Intel Xeon).", "PBEsol bands with spin–orbit coupling of a bulk crystal, in VASP (12 atoms): 3,852 s on 32 vCPUs (AMD EPYC).", "PBEsol relaxation of a wire, in VASP, which ended unfinished, 2 runs (24 atoms): 1,120 to 1,268 s each on 32 vCPUs (AMD EPYC).", "PBEsol relaxation of a wire, in VASP, 2 runs (24 atoms): 268 to 642 s each on 32 vCPUs (AMD EPYC).", "r²SCAN relaxation of a wire, in VASP (24 atoms): 713 s on 32 vCPUs (AMD EPYC).", "r²SCAN single point of a wire, in VASP, 4 runs (24 atoms): 872 to 1,598 s each on 32 vCPUs (AMD EPYC).", "r²SCAN bands of a wire, in VASP (24 atoms): 1,148 s on 32 vCPUs (Intel Xeon).", "r²SCAN single point of a bulk crystal, in VASP (12 atoms): 686 s on 16 vCPUs (AMD EPYC).", "PBEsol bands of a wire, in VASP (24 atoms): 704 s on 32 vCPUs (AMD EPYC).", "PBEsol single point of a bulk crystal, in VASP (12 atoms): 417 s on 16 vCPUs (AMD EPYC).", "RPBE bands of a wire, in VASP (24 atoms): 818 s on 32 vCPUs (AMD EPYC).", "RPBE single point of a bulk crystal, in VASP (12 atoms): 593 s on 16 vCPUs (AMD EPYC).", "PBEsol bands with spin–orbit coupling of a wire, in VASP (24 atoms): 4,901 s on 32 vCPUs (AMD EPYC)."]}